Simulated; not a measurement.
{"formula": "K3Ce2ScSe6", "space_group": "C2/m", "property": "effective masses", "method": {"name": "r²SCAN+rVV10 without spin–orbit coupling or phonons, as the bare bands' conductivity masses, averaged over each edge's carriers at 300 K", "program": "The DFT code and BoltzTraP2 26.3.1", "known_error": "We have no test on magnets or on bands as narrow as its holes', whose masses depend strongly on the functional, and whose real carriers often hop as small polarons."}, "notes": ["A carrier's mass is the harmonic mean over directions.", "The distance to the next band is the least at one k-point, among the states within 0.1 eV of the edge.", "The moments are held in their order, which a real crystal may have lost at 300 K. Another order, even of nearly the same energy, can halve or double a heavy mass.", "Values are capped at 50 mₑ. A heavier mass is only rough, and the interpolation's noise can make it far too light.", "Coordinates of k are in the reciprocal axes of the conventional cell.", "The remaining notes are on the crystal's structure and ground state.", "r²SCAN leaves the 4f electron of trivalent Ce at the Fermi level, which can make an insulator a metal. A partly filled 4f shell has several states in r²SCAN, and a calculation can end in one that is up to 0.1 eV per atom above the lowest.", "r²SCAN+rVV10 can choose the wrong magnetic order, or give one to a crystal that really has none."], "caution": "Some of these results are doubtful; see the notes after them.", "structure": {"cell": {"a": 7.346, "b": 12.726, "c": 7.926, "beta": 108.08}, "sites": [["K", "2a", 0, 0, 0], ["K", "4g", 0, 0.3296, 0], ["Ce", "4h", 0, 0.1662, 0.5], ["Sc", "2d", 0, 0.5, 0.5], ["Se", "4i", 0.2573, 0, 0.7082], ["Se", "8j", 0.2256, 0.3435, 0.7075]], "relaxed_in": "r²SCAN+rVV10", "starting_structure": "a calculated one from the Alexandria database"}, "values": {"electron_mass_mₑ": 1.1, "electron_masses_by_direction_mₑ": {"along b": 1.1, "at 15° from [101]": 1.1, "at 11° from [10−1]": 1.3}, "electron_density_of_states_mass_mₑ": 1.8, "effective_density_of_conduction_states_at_300_K_per_cm3": 5.9e+19, "conduction_bottom_at": "zone-boundary point k = (0, 1, 0)", "distance_to_the_next_conduction_band_of_its_spin_eV": 0.09, "hole_mass_mₑ": "over 50", "hole_masses_by_direction_mₑ": {"at 12° from [10−1]": "over 50", "along b": "over 50", "at 17° from [101]": "over 50"}, "hole_density_of_states_mass_mₑ": 33, "effective_density_of_valence_states_at_300_K_per_cm3": 4.8e+21, "valence_top_at": "Γ", "distance_to_the_next_valence_band_of_its_spin_eV": 1.49}, "ground_state": {"method": "r²SCAN+rVV10", "program": "dft", "energy_above_hull_meV_per_atom": 20, "magnetic_order": "antiferromagnetic", "kind_of_order_is_decided_in_this_method": false}, "notes_on_the_results": {"notes": ["The valence band comes within 0.02 eV of its top at the zone-boundary point k = (0, 1, 0) too.", "Holes, whose edge lies at Γ: 1200 mₑ at 12° from [10−1], 1900 along b and 2400 at 17° from [101], with a harmonic mean of 1700. Their band comes within 0.02 eV of that edge at the zone-boundary point k = (0, 1, 0), where the gap counts as direct. Their density-of-states mass, with all bands and valleys, is 33.1 mₑ. At the edge's own wavevector, the next band of its spin lies 1.49 eV lower. Among the states within 0.1 eV of the edge, that vertical distance is no smaller.", "HSE06 puts a band edge in another valley, so the masses may differ from these.", "The gap of these bands, 0.82 eV, is well under HSE06's, 2.78, so their edges may be other states than the real ones, or have other shapes.", "The conduction band may be cerium's 4f, which r²SCAN misplaces.", "The remaining notes are on the crystal's structure and ground state.", "The magnetic order is undecided, since the lowest states are too close to rank with confidence.", "The gap depends on the order: in r²SCAN+rVV10 and on the same k-points, another state, with a net moment of 2.0 μB per formula unit, has a gap that is 0.08 eV narrower.", "Beside the open 4f shell of trivalent Ce, the gap in r²SCAN+rVV10 usually opens at the 4f levels, and one of this size was typically a third of HSE06's in our tests."]}, "run_times": {"this_property": ["r²SCAN+rVV10 single point with band energies, 5 runs (12 atoms, 108 k-points, spin-polarised): from 2.0 min (bands at 53 k-points) to 4.6 min (bands at 267 k-points) on 16 vCPUs (Intel Xeon), summing to 20 min.", "BoltzTraP2, band interpolation and Boltzmann transport (12 atoms, 14 bands, 489 irreducible k-points): 7 s on 4 vCPUs (AMD EPYC).", "Together these used 5.3 vCPU-hours."]}}